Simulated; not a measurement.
{"formula": "HoCo2Si2", "space_group": "I4/mmm", "property": "surface energy and work function", "of": {"face": "(0 0 1)", "terminations": ["Ho, with Si at 1.25 Å beneath it as cut", "Si, with 2 Co at 1.18 Å beneath it as cut"]}, "method": {"name": "r²SCAN on a slab", "program": "our DFT code", "known_error": "In our r²SCAN tests, work functions were 0.2 eV too low on average and up to 0.7 (37 faces of 16 crystals), and five elements' mean surface energies within 21% of measurement; compounds' are untested."}, "notes": ["The slab has no spin, so any moment that Co would take up at the face is left out.", "The surface stress is rough: in our test on one face of a metal, it went from 0.8 to 1.9 N/m with the mesh and the thickness.", "The cut breaks 27.2 Ho–Co (3.09 Å), 27.2 Ho–Si (2.99 Å) and 6.8 Si–Si (2.49 Å) bonds per nm², for the two new faces together.", "The slab's two sides differ, so its energy and stress are their means, and any pair of numbers is in the order of the terminations.", "The slab is bare and stoichiometric. A learned potential (PET-OMat) chose its cut and starting positions, from which r²SCAN relaxed it, with its middle held. A reconstruction may have been missed, and no other thickness was tried.", "The remaining notes are on the crystal's structure and ground state.", "Ho is calculated as trivalent, with its 4f electrons held in the core, so their moment and levels are left out. Its PAW file is pslibrary's, regenerated with an added f projector that was set by agreement with VASP."], "values": {"mean_surface_energy_J_per_m2": 1.88, "work_function_eV": [2.93, 4.65], "mean_tensile_surface_stress_averaged_over_directions_N_per_m": 0.3, "outer_atoms_move_out_from_slab_middle_A": [{"Ho": -0.28}, {"Si": -0.13}]}, "structure": {"cell": {"a": 3.836, "c": 9.68}, "sites": [["Ho", "2a", 0, 0, 0], ["Co", "4d", 0, 0.5, 0.25], ["Si", "4e", 0, 0, 0.3713]], "relaxed_in": "r²SCAN", "starting_structure": "a calculated one from the Materials Project", "slab": {"atoms": 15, "thickness_A": 14.5, "surface_cell": {"a": 3.84, "b": 3.84, "gamma": 90.0}}}, "ground_state": {"method": "r²SCAN", "program": "our DFT code", "energy_above_hull_meV_per_atom": 0, "magnetic_order_without_4f_moments": "none"}, "notes_on_the_results": {"notes": ["Another cut of this face gives 2.0 J/m²."]}, "run_times": {"this_property": ["The learned potential PET-OMat, first guess at the structure, which DFT may not use (5 atoms): 8 s on 4 vCPUs (AMD EPYC).", "The learned potential PET-OMat, screening and relaxations of candidate slabs, 3 runs (at most 112 atoms): from 41 s (1 face) to 90 s (13 faces) on 16 vCPUs, summing to 3.1 min.", "Our DFT code, r²SCAN relaxation in a fixed cell, 3 runs (cell with vacuum, 5 steps): from 36 s (15 atoms, 100 k-points) to 4.9 min (30 atoms, 50 k-points) on 4 vCPUs, summing to 6.8 min.", "Our DFT code, r²SCAN relaxation in a fixed cell, 2 runs (cell with vacuum, 5 steps): 38 s (20 atoms, 100 k-points) and 67 s (40 atoms, 40 k-points) on 16 vCPUs (AMD EPYC).", "Our DFT code, r²SCAN single point, 4 runs: from 26 s (5 atoms, 3,150 k-points) to 57 s (5 atoms, 4,275 k-points) on 4 vCPUs, summing to 2.6 min.", "Our DFT code, r²SCAN single point, 6 runs: from 23 s (10 atoms, 1,680 k-points) to 99 s (40 atoms, 90 k-points, cell with vacuum) on 16 vCPUs (AMD EPYC), summing to 5.3 min.", "Together these used 3.3 vCPU-hours.", "These runs were for 5 cuts of its faces together."]}}